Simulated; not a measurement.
{"formula": "ErPt2Si", "space_group": "Pnma", "property": "relaxed structure and formation energy", "method": {"name": "r²SCAN", "program": "our DFT code", "known_error": "On compounds of trivalent lanthanides with 4f in the core in our tests, it missed measured volumes by 1.5% and five formation enthalpies by 0.1 eV per atom on average. Its competing phases and elements may have used one too. Put on one zero, their energies agreed within 0.13 meV per atom in nine of ten, but about one magnetic run in fifty ended in another state."}, "notes": ["A learned potential took the relaxation's first steps, and DFT finished it. No distortion of lower symmetry was looked for, except any that an order of spins or orbitals brings, so the crystal may be unstable against one.", "The values with spin–orbit coupling rest on a further run, with no atom moved. All the others leave it out. In our tests on six compounds, our DFT code and VASP differed by 0.01 eV per atom on average in the coupling's effect on the formation energy. The coupling's change in the states at the Fermi level is from a coarse mesh of k-points, which in our tests left it up to 0.06 per eV per atom off.", "The hull is built from a list of measured and predicted phases of these elements, in the same method. Most of those were relaxed by a learned potential and then loosely by DFT, which in a few left the potential's cell as it was.", "The states at the Fermi level are averaged over about 0.1 eV.", "The formation energy is relative to hcp Er (taken without spin, though weak 5d moments would lower it by about 20 meV per atom), fcc Pt and diamond Si.", "Er is calculated as trivalent, with its 4f electrons held in the core, so their moment and levels are left out. Its PAW file is pslibrary's, regenerated with an added f projector that was set by agreement with VASP.", "Holding 4f in the core leaves false steps in formation energy from one lanthanide to the next. The energy above the hull mostly cancels these steps. A frozen 4f shell overstates the lanthanides' contraction. In our r²SCAN tests against measured cells, insulators' volumes were typically 2% too large with Pr or Nd and 1 to 2% too small with Dy to Tm, against 0.5% too large with Y, La or Lu.", "Its values with spin–orbit coupling are our DFT code's without it, plus the changes that VASP finds in r²SCAN, since our DFT code can't add it with our PAW files that hold 4f electrons in the core."], "values": {"formation_energy_eV_per_atom": -1.276, "energy_above_hull_meV_per_atom": 0, "band_gap_eV": 0.0, "states_at_fermi_level_per_eV_per_atom": 0.35, "unenhanced_sommerfeld_coefficient_mJ_per_K2_per_mol_of_atoms": 0.83, "density_g_per_cm3": 14.21, "volume_Å3_per_atom": 17.1, "magnetic_order_without_4f_moments": "none", "formation_energy_with_spin_orbit_eV_per_atom": -1.244, "band_gap_with_spin_orbit_eV": 0.0, "states_at_fermi_level_with_spin_orbit_per_eV_per_atom": 0.34, "dimensions_of_bonding": 3, "is_polar": false, "nearest_neighbours_Å": {"Pt–Si": 2.46, "Er–Si": 2.93}, "neighbours": {"Er": "3 Si (1 at 2.93, 1 at 2.94 and 1 at 2.96 Å) and 8 Pt (4 at 2.97, 2 at 3.05 and 2 at 3.10 Å)", "Pt": "3 Si (1 at 2.46, 1 at 2.48 and 1 at 2.60 Å), 4 Pt (1 at 2.76, 1 at 2.90 and 2 at 2.99 Å) and 4 Er (2 at 2.97, 1 at 3.05 and 1 at 3.10 Å)", "Si": "6 Pt (2 at 2.46, 2 at 2.48 and 2 at 2.60 Å) and 3 Er (1 at 2.93, 1 at 2.94 and 1 at 2.96 Å)"}, "shortest_distances_of_other_pairs_Å": {"Er–Er": 3.79, "Si–Si": 3.82}, "lowest_mixture_of_other_formulas": [{"formula": "Er3Pt7Si4", "space_group": "C2/m", "share_of_atoms": 0.7, "formation_energy_eV_per_atom": -1.196, "structure_is_from": "Alexandria"}, {"formula": "Er3Pt5Si", "space_group": "Imma", "share_of_atoms": 0.225, "formation_energy_eV_per_atom": -1.347, "structure_is_by_analogy": true}, {"formula": "ErPtSi", "space_group": "Pnma", "share_of_atoms": 0.075, "formation_energy_eV_per_atom": -1.313, "structure_is_from": "the Materials Project"}], "energy_above_that_mixture_meV_per_atom": -38}, "structure": {"cell": {"a": 7.228, "b": 6.917, "c": 5.472}, "sites": [["Er", "4c", 0.026, 0.25, 0.1374], ["Pt", "8d", 0.1822, 0.0505, 0.5906], ["Si", "4c", 0.3797, 0.25, 0.8637]], "relaxed_in": "r²SCAN", "before_relaxation": {"source": "a calculated one from the Open Quantum Materials Database", "space_group": "Pnma", "cell": {"a": 7.28, "b": 6.972, "c": 5.488}, "sites": [["Er", "4c", 0.0268, 0.25, 0.1358], ["Pt", "8d", 0.1823, 0.0503, 0.5911], ["Si", "4c", 0.3807, 0.25, 0.864]]}}, "notes_on_the_results": {"notes": ["Learned potentials relaxed some other structures of this formula and put them higher, and DFT didn't calculate them. The nearest is in space group P6_3/mmc, and is estimated to lie about 95 meV per atom higher.", "The relaxed crystal is itself among the listed phases, one built by analogy with a form of ErPd₂Si.", "No lower state came from starting with parallel spins."]}, "run_times": {"relaxation_and_ground_state": ["The learned potential PET-OMat, first guess at the structure, which DFT may not use (16 atoms): 11 s on 4 vCPUs (Intel Xeon).", "Our DFT code, r²SCAN single point, 5 runs (16 atoms): from 15 s (120 k-points, light settings) to 40 s (350 k-points) on 4 vCPUs (Intel Xeon), summing to 2.4 min.", "Our DFT code, r²SCAN relaxation (16 atoms, 160 k-points, 6 steps): 47 s on 4 vCPUs (Intel Xeon 6975P-C).", "Our DFT code, r²SCAN single point with band energies (16 atoms, 160 k-points, bands at 170 k-points): 46 s on 4 vCPUs (Intel Xeon 6975P-C)."]}}